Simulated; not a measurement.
{"film": "amorphous In–Ga oxide (In:Ga = 1:5)", "defect": "one added H", "series": "Added H atoms in amorphous In–Ga oxide (In:Ga = 1:5), from site to site", "method": "Plane-wave PAW DFT in our DFT code, at the one k-point (¼, ¼, ¼) and at the film's own fixed lattice. r²SCAN found the structures, with the middle of a smooth cutoff at 330 eV in the searches and then at 540 eV. HSE06, DD-PBE0 and HISS are single points at those structures, at 510 eV. DD-PBE0 has 1/ε∞ = 0.298 of exact exchange, by the film's calculated ε∞, and HISS is a double range-separated hybrid. An even number of electrons was relaxed without spin, and then tested for a lower magnetic state in r²SCAN, but in the hybrids only at saddles with a narrow gap. \"HSE06, relaxed\" is no single point, but has each structure converged again in HSE06. At each charge DFT relaxed starting structures about the site, and for a full shell that stayed there a learned potential proposed more. The lowest form at the site was taken, which needn't be the lowest in the cell. Where hops were searched, it then settled, step by step, into any lower minimum that it reaches with its electrons kept, either over less than 0.2 eV or, if that minimum is no hop away, by a way no higher than its lowest hop. Values are for the settled form unless they say otherwise. H was searched throughout one sphere, of radius 3.5 Å about an O, so its forms lie at different places. At +1 it's a hydroxyl. At −1 it was searched as H⁻ on metal, and separately as a hydroxyl beside two electrons that metals trap within 4.2 Å of the H, and a level takes the lower of those in each method unless it says otherwise. That second search mostly began by drawing two metals together as the O between them made way. It had no learned potential, hops or settling, so how fast its form arises is unknown, and charge 0 wasn't started from it. A formation energy has the Fermi level at the conduction edge, counts O from ½O₂ and H from ½H₂ at rest, and has Kumagai and Oba's correction for a charge's images. A level (q/q′) is the Fermi level at which those charges tie. Levels are counted from the same method's conduction edge in the perfect cell, with its atoms at rest, so a negative one is in the gap and a positive one in the band. That edge is at Γ, from a 2×2×2 mesh. Electrons that spread over more than a quarter of the atoms are the band's, and give no value. Atoms' shares and charges, lengths and harmonic wavenumbers are r²SCAN's. A free energy adds the ideal gas and three modes for each atom that comes or goes, and no other change in the film's vibrations or edges. To see whether the glass itself had relaxed, each full shell's form was undone, with any missing O put back in the best of up to 25 holes. A form one hop away wasn't, and may include such a gain. It's the end of one of the lowest few hops, and others may end lower. In, Ga and Zn count as bonded to O within 2.65, 2.35 and 2.5 Å, and to H within 2.45, 2.2 and 2.25. A bond to O is broken or made if it passes that by 0.15 Å on both sides. Coordinates are in Å from the O, the vacant site, the H or the middle of two H.", "film's_making": "The film is modelled by 8 cubic, periodic and stoichiometric cells of 180 atoms, with no surface and no hydrogen of their own. A learned potential cooled each from a melt, at 10 K/ps from 1,900 to 700 K, at no pressure. r²SCAN relaxed the cells to zero pressure, though a cube keeps a shear stress of about 1 GPa, and aged them: it put a vacancy (neutral, and +2) or a proton at each O, or a hydride beside each metal atom, relaxed, undid that and relaxed again, and kept any form that was over 0.04 eV lower with no O–O or metal–metal bond. A wider search can still find lower ones. A sputtered or ALD film isn't made so, and its structure may differ.", "known_errors": "At 34 sites r²SCAN's search was repeated with twice the effort and another seed. Of their 60 forms, 49 kept their energy within 0.05 eV. Seven came out lower, by up to 0.4 eV (about 30% of r²SCAN's gap), and four higher, by up to 0.75. Forms in five compositions were relaxed again in cells eight times as large, in r²SCAN at the lower cutoff and with no new search. Some bare vacancies then gave their electrons to the band, and fell by 0.4 to 1.5 eV (30% of r²SCAN's gap or more), so the small cell can hold forms that a film wouldn't. They were all three neutral ones whose filled level lay within 0.3 eV of the conduction edge, three of 13 from there to 0.7, and seven of nine at +1 within 0.6, but none of 13 deeper forms. With electrons kept at the defect, 39 levels moved by 0.05 eV (root mean square; 4% of that gap), and 81 formation energies by 0.06, but 20 others, in which more than five atoms move over 0.5 Å, by 0.18 (15%). At the same structures, 16 r²SCAN levels differed in VASP by 0.04 eV, and 40 formation energies by 0.07 (root mean squares; 3 and 5% of the gap). From each method's conduction edge, 29 levels lay on average 0.57 eV higher in r²SCAN than in the RPA with G₀W₀'s edge, and 0.40 higher in HSE06 (19 and 14% of G₀W₀'s gap). DD-PBE0's and HISS's differed from the RPA's by 2 and 5% of it (root mean squares), though their gaps are 17% wider. Those tests were made before the hydroxyl was searched at −1. With about twice the starts its energy stayed within 0.05 eV at 17 of 24 sites, fell at six, by up to 0.3 eV (about 25% of r²SCAN's gap), and rose at one, by 0.4. A site then also starts from the whole cell's other minima, which lowered about one in eight, by a median of 0.3 eV and up to 1.2. Others may be missed by as much. In cells eight times as large, 20 forms with two electrons trapped beside one H were relaxed again too. Five of the nine whose filled level lay over r²SCAN's conduction edge or within 0.3 eV of it gave them to the band, but none of 11 deeper ones. With their electrons kept, their levels moved by 0.05 eV (root mean square; 3% of r²SCAN's gap). With the hydroxyl, 13 r²SCAN levels differed in VASP by 0.02 eV (2% of the gap), and 11 lay on average 0.57 eV over the RPA's, HSE06's 0.36 over, DD-PBE0's 0.04 under and HISS's 0.06 over (19, 12, 1 and 2% of G₀W₀'s gap). The correction for images puts its whole charge at the H, which by a model of two point charges lowers its level by about 0.02 eV.", "lab_check": "We found no measured thermodynamic level or formation energy of this defect in an amorphous film, so those and their trends with composition are unchecked. r²SCAN and HSE06 make H a shallow donor in crystalline ZnO, In₂O₃ and β-Ga₂O₃, as H or muonium is observed to be, while DD-PBE0 and HISS put its (+1/−1) level 0.3 eV under β-Ga₂O₃'s conduction edge. In dense amorphous InGaZnO₄ each method makes the lowest H⁺ stabler than the lowest H⁻ up to the conduction edge, in all eight cells, and in HSE06 no neutral atom was stable at any of 58 sites, as measured carriers and muons imply. A hydroxyl beside two trapped electrons, which was searched after that check, is stabler than the cell's lowest H⁺ at the edge in one of them in DD-PBE0 and HISS, and in none in r²SCAN or HSE06. With no bar set, H⁻'s filled level there (at the 50 or so sites where it stood out from the valence band) was on average 27% shallower in HSE06 than a measured state that grows with H but may be OH's, and 3 to 6% deeper in HISS and DD-PBE0. Five of hydrogen's harmonic wavenumbers in crystalline ZnO and In₂O₃ were 5.3% from measured ones in r²SCAN (root mean square, with the stretches' anharmonicity taken out), which just misses our bar of 5%. HSE06's gap of amorphous InGaZnO₄ is 21% under measured ones, and DD-PBE0's and HISS's are 8 to 9% over.", "cell": {"atoms": "In12 Ga60 O108", "side_Å": 12.94, "film's_density_g/cm³": 5.5}, "site": "cell 7, site 80, an O that was chosen at random, apart from its cell's others", "cell's_gap_eV": {"r²SCAN": 2.04, "HSE06": 3.14, "DD-PBE0": 4.32, "HISS": 4.13, "HSE06, relaxed": 3.17}, "calculated_static_permittivity_in_the_correction": 11.8, "charges": [{"charge": "+1", "starting_structures": "63, of which 15 went to another place or bonding", "hydrogen_is": "a hydroxyl", "hydrogen": [{"nearest_O_Å": 1.009, "next_O_Å": 1.55, "between_those_O_Å": 2.55, "nearest_O's_metals": "Ga at 1.88 Å (4 O), In at 2.15 Å (5 O)", "Bader_charge_e": 0.64}], "from_the_chosen_site_Å": 3.28, "film's_change": {"furthest_move": "O by 1.64 Å", "move_over_0.5_Å": "1 O, 1 Ga and 1 In", "bonds_broken": "1 In–O and 4 Ga–O", "bonds_made": "1 In–O and 1 Ga–O"}, "atoms_within_3.5_Å_xyz": "H 0.00 0.00 0.00; O -0.07 0.99 -0.18; O 0.28 -1.45 0.47; Ga -0.57 1.36 -1.95; Ga 2.16 -1.15 0.90; In -0.58 1.97 1.66; O -1.64 0.31 2.15; O 2.49 -0.86 -1.04; Ga -0.55 -2.79 -0.48; In -0.70 -1.48 2.41; O -1.36 -0.06 -2.84; O 1.16 1.69 -2.54; O 1.54 -1.04 2.70; Ga 2.60 0.71 -1.96; O 1.18 1.62 2.79", "H's_wavenumbers_cm⁻¹": [2825, 1287, 969], "formation_energy_eV": {"r²SCAN": -0.79, "HSE06": -0.65, "DD-PBE0": -0.2, "HISS": -0.46, "HSE06, relaxed": -0.61}, "of_which_the_images'_correction_in_r²SCAN_eV": 0.14, "to_add_for_a_free_energy_eV": {"for its H, against 0.05 bar of H₂": {"100 °C": 0.43}}}, {"charge": "0", "searched_without": "any start from the hydroxyl beside trapped electrons, which with one electron may be a form too, and the lowest", "starting_structures": "2, of which 1 trapped their charge elsewhere in the film and 1 gave electrons to the conduction band", "no_form": "r²SCAN found none here, and the hybrids weren't tried."}, {"charge": "−1", "searched_as": "H⁻ on metal", "starting_structures": "45, of which 12 went to another place or bonding and 9 gave electrons to the conduction band", "hydrogen_is": "H on metal", "hydrogen": [{"nearest_O_Å": 2.611, "its_metals": "Ga at 1.62 Å (3 O), In at 2.02 Å (4 O)", "Bader_charge_e": -0.44}], "from_the_chosen_site_Å": 2.95, "film's_change": {"furthest_move": "Ga by 1.05 Å", "move_over_0.5_Å": "1 Ga", "bonds_broken": "1 Ga–O"}, "atoms_within_3.5_Å_xyz": "H 0.00 0.00 0.00; Ga 0.11 0.58 -1.51; In 0.64 0.94 1.67; O -0.95 2.10 -1.23; O 2.43 0.91 0.54; O 1.18 -2.15 1.02; O -0.70 -0.72 -2.54; O -0.67 -0.29 2.64; O -2.80 0.17 -0.50; O 1.82 0.91 -2.07; In -2.43 -1.56 -1.68; O 0.79 3.02 1.37; Ga 3.26 0.17 -1.06; Ga 0.32 -3.48 0.09", "H's_wavenumbers_cm⁻¹": [1730, 931, 677], "highest_filled_Kohn–Sham_level_with_over_8%_on_H,_where_near_or_over_the_valence_edge_eV": {"DD-PBE0": -4.07, "HISS": -3.83, "HSE06, relaxed": -2.94}, "formation_energy_eV": {"r²SCAN": 0.63, "HSE06": 0.46, "DD-PBE0": -0.06, "HISS": 0.01, "HSE06, relaxed": 0.43}, "of_which_the_images'_correction_in_r²SCAN_eV": 0.11, "to_add_for_a_free_energy_eV": {"for its H, against 0.05 bar of H₂": {"100 °C": 0.32, "250 °C": 0.44}}}, {"charge": "−1", "searched_as": "a hydroxyl beside two trapped electrons", "starting_structures": "94, of which 14 went to another place or bonding, 15 gave electrons to the conduction band and 8 trapped their charge elsewhere in the film", "hydrogen_is": "a hydroxyl", "hydrogen": [{"nearest_O_Å": 0.987, "next_O_Å": 1.87, "between_those_O_Å": 2.81, "nearest_O's_metals": "Ga at 2.03 Å (3 O), Ga at 2.05 Å (5 O), Ga at 2.18 Å (5 O)", "Bader_charge_e": 0.62}], "trapped_electrons": {"of_the_highest_filled_level": "Ga with 3 O has 26% (and gains 0.71 e), In with 4 O has 16% (and gains 0.40 e)", "closest_of_those_metals": "Ga–In at 2.62 Å, against 4.38 in the perfect film"}, "from_the_chosen_site_Å": 1.17, "film's_change": {"furthest_move": "Ga by 1.45 Å", "move_over_0.5_Å": "1 Ga", "bonds_broken": "1 Ga–O"}, "atoms_within_3.5_Å_xyz": "H 0.00 0.00 0.00; O 0.12 0.51 0.84; O 0.28 -0.53 -1.77; Ga -1.61 0.24 1.87; Ga 0.20 2.49 -0.08; O -1.04 1.86 -1.31; O -2.25 -1.01 0.60; Ga 1.74 -0.12 1.92; Ga 2.06 -0.68 -1.50; O 2.55 -0.67 0.25; Ga -0.38 0.91 -2.83; O 1.97 2.35 -0.59; Ga -2.11 -2.30 -0.76; O -0.50 -3.23 -0.92", "H's_wavenumbers_cm⁻¹": [3338, 1074, 1002], "trapped_electrons'_Kohn–Sham_level_eV": {"r²SCAN": -0.58, "HSE06": -1.23, "DD-PBE0": -2.27, "HISS": -1.81, "HSE06, relaxed": -1.31}, "formation_energy_eV": {"r²SCAN": 0.68, "HSE06": 0.46, "DD-PBE0": -0.01, "HISS": 0.18, "HSE06, relaxed": 0.43}, "of_which_the_images'_correction_in_r²SCAN_eV": 0.11, "to_add_for_a_free_energy_eV": {"for its H, against 0.05 bar of H₂": {"100 °C": 0.45}}, "relaxed_at_+1,_in_r²SCAN_at_the_lower_cutoff": {"over_the_form_given_at_+1_eV": 0.85, "film's_furthest_atom_from_its_first_place_Å": 1.24}}], "level_(+1/−1)_from_the_conduction_edge_eV": {"r²SCAN": 0.71, "HSE06": 0.56, "DD-PBE0": 0.07, "HISS": 0.23, "HSE06, relaxed": 0.52}, "that_level_with_each_form_at_−1_eV": {"searched as H⁻ on metal": {"r²SCAN": 0.71, "HSE06": 0.56, "DD-PBE0": 0.07, "HISS": 0.23, "HSE06, relaxed": 0.52}, "searched as a hydroxyl beside two trapped electrons": {"r²SCAN": 0.73, "HSE06": 0.56, "DD-PBE0": 0.1, "HISS": 0.32, "HSE06, relaxed": 0.52}}, "stable_charge_at_the_conduction_edge,_before_any_hop": {"r²SCAN": "+1", "HSE06": "+1", "DD-PBE0": "+1", "HISS": "+1", "HSE06, relaxed": "+1"}, "those_methods_agree_on_it": true, "repeats": [{"method": "Exact exchange with RPA correlation in our DFT code, on r²SCAN's orbitals, with a screening cutoff of 200 eV and at the same k-point and structures. The program warns of so coarse a mesh, but in one InGaZnO₄ cell a 2×2×2 one moved a level and two barriers by under 0.01 eV (about 1% of a barrier). The gap and the edge are G₀W₀'s, on r²SCAN, with a 2×2×2 mesh and a screening cutoff of 100 eV, and the images' correction is r²SCAN's.", "cell's_gap_eV": 3.72, "level_(+1/−1)_with_the_first_form_at_−1,_from_the_conduction_edge_eV": 0.0}], "notes": ["At charge +1, the film doesn't go back once the defect is undone, but in r²SCAN stays 0.38 eV over where it began."], "note_on_the_runs": "A run of rough relaxations has up to four, with the time of all and the steps of the longest.", "run_times": ["rough r²SCAN relaxations of a search, in our DFT code, 60 runs (180 to 181 atoms): 86 to 1,554 s each on 4 vCPUs (AMD EPYC, AMD EPYC 9755, Intel Xeon).", "relaxations with a learned potential, and not DFT, 2 runs (181 atoms): 7 s each on one shared H100.", "r²SCAN relaxation and single point, in our DFT code, 4 runs (180 to 181 atoms): 265 to 726 s each on 8 vCPUs (AMD EPYC, Intel Xeon).", "single points in HSE06, DD-PBE0, HISS, with the search for lower states, in our DFT code, 3 runs (181 atoms): 45 to 61 s each on one H100.", "HSE06 relaxation and single point, in our DFT code, 3 runs (181 atoms): 24 to 27 s each on one H100.", "r²SCAN force constants by finite differences, in our DFT code, 3 runs (181 atoms): 354 to 818 s each on 8 vCPUs (AMD EPYC, Intel Xeon).", "the molecule H₂ in each method, in our DFT code (2 atoms): 52 s on one H200.", "single point with r²SCAN, then GW, in our DFT code (180 atoms): 47 s on one H100.", "single point with r²SCAN, then the RPA, in our DFT code, 2 runs (181 atoms): 93 to 96 s each on one H100.", "rough r²SCAN relaxations of a search, in our DFT code (180 atoms): 9 s on one H200.", "r²SCAN relaxation and single point, in our DFT code (180 atoms): 15 s on one H200.", "single points in HSE06, DD-PBE0, HISS, with the search for lower states, in our DFT code (180 atoms): 36 s on one H200.", "HSE06 relaxation and single point, in our DFT code (180 atoms): 20 s on one H200.", "single points in r²SCAN, HSE06, DD-PBE0, HISS, with the search for lower states, in our DFT code (180 atoms): 120 s on one H200.", "single points in HSE06, with the search for lower states, in our DFT code (180 atoms): 35 s on one H200."]}